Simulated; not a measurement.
{"formula": "BiInSn2Te5", "space_group": "Cmc2_1", "property": "spontaneous polarisation and its reversal", "method": {"name": "r²SCAN+rVV10, with a search for a non-polar structure from which the Berry phase could be followed, at 0 K", "program": "The DFT code, with our own scripts for that search", "known_error": "In our tests on eight crystals a second program repeated the reference's energy within about 4 meV per atom, but those references all had sound paths to their crystals, and lay less than 200 meV per atom above them."}, "notes": ["The reference was relaxed with its symmetry held, and is given with its own axes, origin and order of sites.", "The search went on to far references, which take a large shear, or a shift of over 1.2 Å for some atom or 0.56 Å as a root mean square.", "Of three far references that were found, DFT was given only the one that a learned potential, PET-OMat, chose after relaxing each itself. No value here is the potential's.", "References were sought only in the crystal's primitive cell. An antipolar order that needs a larger cell wasn't tried, and could lie far lower, even below the crystal.", "The values leave out spin–orbit coupling.", "The remaining notes are on the crystal's structure and ground state.", "The ground state's band edges weren't searched for again with spin–orbit coupling, so its gap with that may be too wide. The ground state's two gaps alone don't show whether spin–orbit coupling has inverted the bands.", "Without spin–orbit coupling, the gap in r²SCAN+rVV10 of a compound of Pb, Bi or Po can be far wider than the real one, as it is in PbTe and Bi₂Te₃.", "With spin–orbit coupling a gap in r²SCAN+rVV10 is usually too narrow, unless the bands are inverted, so it needn't be nearer the real one than the gap without."], "caution": "Some of these results are doubtful; see the notes after them.", "structure": {"cell": {"a": 4.348, "b": 19.713, "c": 14.19}, "sites": [["Bi", "4a", 0, 0.1991, 0], ["In", "4a", 0, 0.448, 0.3998], ["Sn", "4a", 0, 0.1222, 0.2945], ["Sn", "4a", 0, 0.1415, 0.6443], ["Te", "4a", 0, 0.034, 0.0211], ["Te", "4a", 0, 0.2936, 0.6613], ["Te", "4a", 0, 0.31, 0.3441], ["Te", "4a", 0, 0.3538, 0.9977], ["Te", "4a", 0, 0.4764, 0.7372]], "relaxed_in": "r²SCAN+rVV10", "starting_structure": "a calculated one from the Alexandria database"}, "values": {"spontaneous_polarisation_μC_per_cm2": null, "switching_barrier_upper_bound_meV_per_atom": null, "polar_well_depth_upper_bound_meV_per_atom": null, "ideal_switching_field_upper_bound_MV_per_cm": null, "reference_energy_above_the_crystal_meV_per_atom": 79.5, "reference_structure": {"space_group": "Cmcm", "cell": {"a": 4.49, "b": 20.649, "c": 13.016}, "sites": [["Bi", "4c", 0, 0.2709, 0.25], ["In", "4c", 0, 0.9059, 0.25], ["Sn", "8f", 0, 0.4103, 0.5767], ["Te", "4a", 0, 0, 0], ["Te", "4c", 0, 0.1308, 0.25], ["Te", "4c", 0, 0.488, 0.25], ["Te", "8f", 0, 0.1888, 0.5896]]}}, "ground_state": {"method": "r²SCAN+rVV10", "program": "dft", "energy_above_hull_meV_per_atom": 35, "magnetic_order": "none"}, "notes_on_the_results": {"notes": ["No polarisation or barrier is given. The reference is a non-polar structure halfway to the reversed crystal, but it has no gap, or one under 0.15 eV, in r²SCAN+rVV10 (whose gaps are usually too narrow). Each atom is taken straight to a nearby place of its kind in the reversed copy, so routes on which a group turns far, and most on which layers slide, aren't tried.", "With no path to it, a reference this high says little of how firmly the crystal is polar, and no depth is given for the polar well.", "A far one, in space group C2/c, lies 168 meV per atom above the crystal. It gives no polarisation, since it has no gap, or one under 0.15 eV, in r²SCAN+rVV10 (whose gaps are usually too narrow)."]}, "run_times": {"this_property": ["r²SCAN+rVV10 relaxation, 6 runs (18 atoms): from 17 s (160 k-points, 2 steps) to 1.8 min (81 k-points, 16 steps) on 16 vCPUs, summing to 6.0 min.", "The learned potential PET-OMat, screening of polarisation-switching paths (18 atoms, 3 paths): 20 s on 4 vCPUs (Intel Xeon).", "r²SCAN+rVV10 single point (18 atoms, 160 k-points): 25 s on 16 vCPUs (AMD EPYC).", "Together these used 1.7 vCPU-hours."]}}